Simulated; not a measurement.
{"material": "amorphous As₁₆Ge₁₅Te₆₉", "family": "infrared chalcogenide glasses", "design": {"base": "Te", "second": "Ge", "second_percent": 15, "third": "As", "third_percent": 16, "fourth": null, "fourth_percent": 0}, "nominal_atomic_percent": {"As": 16.0, "Ge": 15.0, "Te": 69.0}, "method": "One cell of this glass, which learned potentials quenched from the melt and DFT then relaxed. One cell's values scatter about the glass's. The melts were cooled under a load, which was chosen to bring six trial glasses near their measured densities. So fast a quench leaves more disorder than a real glass has, and the composition may really crystallise or unmix. VASP then calculated the cells in r²SCAN+rVV10 at one k-point, without spin. A cell counts as relaxed if no force is over 0.15 eV/Å. A learned potential proposes how the ions follow a strain or a field, and directions in which it slides are pinned. That can leave one cell's modulus a fifth too high. The moduli are Voigt's averages, an upper bound. Neighbours are counted within 0.4 Å of the sum of their covalent radii but not across four-membered rings, and their means are over the atoms. The mean bond length averages each kind of bond's median. The formation energy is from the elements' crystals and molecules, whose runs had their own cutoff and k-meshes, with no correction. The electrons' responses are plain r²SCAN's. The spectrum is of independent electrons on a finer mesh, with the empty bands raised by HSE06's shift. Tauc's line is fitted where α is 100,000 to 400,000 per cm. The index is at 1550 nm, from that spectrum alone. The index leaves out the defects' absorption, below the Tauc gap or under 0.25 eV in r²SCAN. A nearly gapless cell's index can be a fifth from the others'.", "check_against_measurements": {"summary": "Against measurements on chalcogenide films and glasses, this method's mean error, and its root-mean-square error in a change, were: density 3% low and 4% (32 cases, and 1 with no value); Young's modulus 14% low and 20% (32 cases); index 7% high and 11% (18 cases); dielectric constant κ 4% high and 24% (8 cases, and 2 with no value); Tauc gap 22% low and 29% (27 cases). Over amorphous materials of all sorts, they were 1% high and 2% for 50 bond lengths, and 1% high and 13% for 53 coordination numbers. Between like materials the Tauc gap did no better than predicting no change. There were too few cases to judge dielectric constant κ. No formation energy or thermal conductivity was compared.", "properties": {"density": {"bar": "met", "least_change_taken_as_resolved": "10%"}, "Young's modulus": {"bar": "missed, with an error in a change of 20%, against a bar of 13% and 44% for predicting no change", "least_change_taken_as_resolved": "22%"}, "refractive index": {"bar": "missed, with an error in a change of 11%, against a bar of 3.5% and 22% for predicting no change", "least_change_taken_as_resolved": "13%"}, "mean bond length": {"bar": "missed, with an error in a change of 2.7% among films, against a bar of 2% and 22% for predicting no change", "least_change_taken_as_resolved": "4%"}, "mean coordination number": {"bar": "missed, with an error in a change of 13% (15% among films), against a bar of 10% and 69% for predicting no change", "least_change_taken_as_resolved": "17%"}}, "failed": {"Tauc gap, between like materials": "an error in a change of 29%, against a bar of 9% and 24% for predicting no change"}}, "atoms_in_the_cell": {"As": 16, "Ge": 15, "Te": 69}, "density_g_per_cm3": 5.339, "youngs_modulus_gpa": 19.008, "mean_coordination": 2.52, "mean_bond_length_angstrom": 2.679, "formation_energy_ev_per_atom": 0.09, "bulk_modulus_gpa": 15.484, "shear_modulus_gpa": 7.337, "failures": [], "structure_from_the_learned_potential": {"cubic_cell_side_angstrom": 14.905, "positions_angstrom": {"As": [[4.305, 9.367, 14.024], [0.1, 5.534, 8.759], [6.835, 0.799, 14.556], [1.959, 3.894, 2.602], [5.035, 3.924, 8.077], [13.798, 10.256, 7.772], [0.718, 2.663, 4.34], [6.7, 8.294, 7.44], [4.824, 10.561, 5.196], [2.14, 11.822, 7.415], [1.151, 3.315, 8.399], [5.61, 7.299, 13.502], [3.727, 13.194, 12.816], [5.609, 1.661, 7.299], [1.479, 2.776, 10.92], [7.464, 4.521, 8.236]], "Ge": [[4.674, 13.244, 6.233], [8.286, 7.86, 10.83], [11.617, 10.084, 3.648], [2.618, 8.005, 0.293], [11.969, 7.678, 6.067], [13.662, 9.999, 12.357], [14.201, 6.228, 0.276], [4.448, 13.966, 1.501], [5.797, 6.555, 1.018], [10.849, 3.751, 13.701], [9.557, 0.865, 3.61], [4.907, 10.008, 2.758], [11.72, 12.075, 10.414], [2.063, 3.87, 6.019], [1.734, 7.25, 11.873]], "Te": [[7.053, 3.786, 13.981], [11.347, 14.159, 6.692], [3.175, 13.39, 10.196], [11.263, 9.521, 1.112], [11.886, 12.683, 3.724], [2.331, 11.44, 4.785], [6.313, 0.914, 9.762], [5.24, 3.239, 10.855], [10.091, 5.996, 10.599], [5.872, 14.336, 4.005], [2.598, 6.012, 9.78], [0.778, 6.155, 6.265], [4.311, 8.218, 6.296], [10.336, 12.653, 0.064], [11.682, 14.632, 10.993], [8.539, 10.239, 9.715], [7.833, 7.258, 2.443], [10.583, 11.369, 8.148], [14.054, 3.753, 11.47], [12.297, 4.197, 8.02], [14.287, 11.502, 10.226], [6.872, 13.136, 7.904], [11.055, 10.235, 12.175], [11.733, 5.146, 5.453], [0.416, 14.833, 1.848], [2.467, 5.749, 13.889], [14.786, 13.082, 7.164], [14.524, 12.205, 3.03], [14.031, 7.42, 12.006], [1.342, 2.45, 0.488], [4.502, 4.237, 5.291], [11.717, 6.738, 1.512], [7.939, 6.242, 6.336], [4.305, 0.761, 13.609], [9.208, 2.97, 11.73], [5.274, 11.489, 9.528], [12.209, 3.368, 2.269], [13.343, 3.019, 14.517], [10.786, 6.35, 13.396], [3.828, 7.519, 2.585], [9.819, 8.958, 5.184], [11.958, 1.391, 4.515], [0.251, 5.845, 2.804], [8.601, 0.337, 12.63], [12.538, 7.921, 8.577], [6.154, 12.158, 12.414], [5.338, 4.042, 1.311], [0.259, 8.803, 1.002], [8.721, 2.661, 6.756], [2.034, 0.413, 4.182], [12.809, 13.603, 13.92], [0.682, 0.263, 10.584], [2.858, 9.621, 11.872], [14.541, 11.29, 14.494], [8.527, 13.763, 4.979], [6.01, 7.142, 9.731], [13.941, 1.98, 7.619], [9.336, 3.644, 0.947], [13.786, 9.066, 4.739], [3.172, 0.549, 7.165], [1.368, 9.352, 8.027], [9.798, 0.464, 0.974], [7.997, 2.94, 4.072], [0.852, 14.671, 13.285], [7.383, 9.927, 1.805], [3.173, 11.559, 1.534], [10.038, 0.477, 8.837], [6.675, 12.978, 0.282], [7.849, 8.627, 13.314]]}}, "structure_relaxed_by_dft": {"cubic_cell_side_angstrom": 15.11, "positions_angstrom": {"As": [[4.363, 9.558, 14.09], [0.199, 5.435, 8.905], [6.898, 0.848, 14.692], [1.765, 4.118, 2.758], [4.785, 4.126, 8.139], [14.138, 10.225, 8.013], [0.771, 2.52, 4.387], [6.818, 8.455, 7.246], [5.062, 10.729, 4.947], [2.673, 11.57, 7.275], [1.311, 3.237, 8.457], [5.582, 7.468, 13.422], [3.686, 13.448, 13.121], [5.672, 1.866, 7.694], [1.626, 2.699, 11.023], [7.082, 4.989, 8.651]], "Ge": [[4.84, 13.346, 6.393], [8.318, 8.217, 10.784], [11.809, 9.95, 3.757], [2.754, 8.131, 0.196], [12.168, 7.623, 6.243], [13.892, 10.313, 12.803], [14.514, 6.48, 0.117], [4.729, 14.182, 1.619], [5.969, 6.561, 0.624], [10.664, 4.104, 14.037], [9.805, 0.632, 3.943], [5.198, 10.055, 2.543], [11.877, 12.11, 10.7], [1.995, 3.894, 6.054], [1.633, 7.526, 12.021]], "Te": [[6.94, 3.863, 13.668], [11.604, 14.107, 6.926], [3.011, 13.694, 10.548], [11.405, 9.645, 1.174], [12.12, 12.54, 3.942], [2.524, 11.363, 4.618], [6.186, 1.156, 10.149], [5.3, 3.692, 11.264], [9.979, 6.226, 10.48], [6.053, 14.674, 4.275], [2.506, 6.244, 9.925], [0.768, 6.136, 6.292], [4.496, 8.427, 6.038], [10.569, 13.059, 0.261], [11.886, 14.716, 11.092], [8.418, 10.639, 9.627], [8.302, 6.896, 1.689], [10.846, 11.259, 8.449], [14.574, 3.964, 11.479], [12.363, 4.002, 8.23], [14.447, 11.545, 10.37], [6.778, 13.511, 8.344], [11.199, 10.464, 12.622], [11.627, 5.094, 5.834], [0.497, 0.343, 1.764], [2.574, 5.944, 13.88], [0.938, 13.525, 7.539], [14.674, 12.417, 2.971], [14.15, 7.692, 12.317], [1.438, 2.709, 0.567], [4.515, 4.356, 5.522], [11.94, 6.933, 1.069], [7.845, 6.164, 6.422], [4.296, 0.775, 13.953], [9.467, 2.945, 11.944], [5.182, 11.686, 9.832], [12.776, 3.338, 2.224], [13.084, 3.145, 14.583], [10.885, 6.588, 13.195], [4.171, 7.545, 2.373], [10.0, 8.801, 5.278], [12.174, 0.979, 5.026], [14.549, 5.403, 2.807], [8.811, 0.401, 12.887], [12.949, 7.96, 8.734], [6.09, 12.43, 12.612], [5.073, 4.132, 0.717], [0.486, 8.755, 1.216], [8.233, 2.572, 7.065], [2.207, 0.373, 4.085], [13.154, 13.934, 14.345], [0.62, 0.26, 10.89], [2.818, 9.866, 11.978], [14.563, 11.673, 0.076], [8.57, 13.818, 5.272], [6.045, 7.374, 9.572], [14.224, 2.004, 7.738], [8.99, 3.99, 0.962], [13.964, 8.835, 4.752], [3.086, 0.282, 7.164], [1.502, 9.419, 8.263], [9.982, 0.461, 1.307], [8.412, 2.87, 4.303], [0.897, 0.081, 13.73], [7.606, 9.84, 1.675], [3.47, 11.709, 1.407], [10.226, 0.268, 9.004], [6.913, 13.338, 0.231], [7.782, 8.916, 13.242]]}}, "run_times": ["melt and quench on a learned NEP in LAMMPS, and an anneal on PET-MAD-S 1.6, 6 runs (100 atoms): 1,087 to 1,128 s each on 4 vCPUs (AMD EPYC).", "r²SCAN+rVV10 relaxation in VASP, 6 runs (100 atoms): 748 to 6,230 s each on 16 vCPUs (AMD EPYC, Intel Xeon).", "r²SCAN response to a field in VASP, 2 runs (100 atoms): 1,958 to 3,126 s each on 16 vCPUs (AMD EPYC, Intel Xeon).", "r²SCAN+rVV10 force constants in VASP, 2 runs (100 atoms): 816 to 864 s each on 16 vCPUs (Intel Xeon).", "r²SCAN+rVV10 elastic constants in VASP, 6 runs (100 atoms): 903 to 4,911 s each on 16 vCPUs (AMD EPYC, Intel Xeon).", "HSE06 levels in VASP, 4 runs (100 atoms): 171 to 298 s each on 16 vCPUs (AMD EPYC, Intel Xeon).", "r²SCAN optical spectrum in VASP, 4 runs (100 atoms): 471 to 770 s each on 16 vCPUs (AMD EPYC).", "r²SCAN response to a field in VASP, with no result, 2 runs: 154 to 8,728 s each on 16 vCPUs (AMD EPYC, Intel Xeon)."]}